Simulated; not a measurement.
{"formula": "CaAu2Ge", "space_group": "Cmcm", "property": "plasma frequency and Fermi velocity", "method": {"name": "r²SCAN", "program": "The DFT code and BoltzTraP2 26.3.1", "known_error": "In our tests on 28 metals, its plasma frequencies missed the measured ones by 13% in the median and were mostly too high, most of all in the magnets Fe and FeSn, at 1.7 and 2.6 times the measured."}, "notes": ["BoltzTraP2 interpolated the bands from 1475 irreducible k-points. The sums over the Fermi surface are at 300 K, without spin–orbit coupling. The plasma frequency is Drude's, unscreened. All electrons are taken to have one mean free path λ, which isn't calculated. Correlations that make electrons heavier are left out."], "structure": {"cell": {"a": 4.301, "b": 10.409, "c": 7.204}, "sites": [["Ca", "4c", 0, 0.0589, 0.25], ["Au", "8f", 0, 0.3647, 0.0524], ["Ge", "4c", 0, 0.7705, 0.25]], "relaxed_in": "r²SCAN", "starting_structure": "a calculated one from the Alexandria database"}, "values": {"plasma_frequency_eV": 3.7, "rms_fermi_velocity_1e5_m_per_s": 5.69, "resistivity_times_mean_free_path_1e-16_ohm_m2": 21.8, "lowest_plasma_frequency_eV": 3.14, "highest_plasma_frequency_eV": 4.15, "resistivity_times_mean_free_path_along_best_axis_1e-16_ohm_m2": 17.6, "resistivity_times_mean_free_path_along_worst_axis_1e-16_ohm_m2": 33.6}, "ground_state": {"method": "r²SCAN", "program": "dft", "energy_above_hull_meV_per_atom": 47, "magnetic_order": "none"}, "notes_on_the_results": {"notes": ["The plasma frequency is 4.15 eV along c, 3.73 along a and 3.14 along b, with a root mean square of 3.70. On their own k-mesh, these sums have 0.33 states per eV and atom at the Fermi level.", "The resistivity times λ is 17.6 × 10⁻¹⁶ Ω m² along c, 19.7 along a and 33.6 along b, with a harmonic mean of 21.8.", "The remaining notes are on the crystal's structure and ground state.", "Another structure of this formula, one from Alexandria in space group Pnma, lies 10 meV per atom below the crystal."]}, "run_times": {"this_property": ["r²SCAN single point with band energies (8 atoms, 288 k-points, bands at 102 k-points): 29 s on 4 vCPUs (AMD EPYC).", "r²SCAN single point with band energies, 7 runs (8 atoms, 288 k-points): from 11 s (bands at 560 k-points) to 16 s (bands at 738 k-points) on 16 vCPUs (AMD EPYC), summing to 97 s.", "BoltzTraP2, band interpolation and Boltzmann transport, 4 runs (8 atoms): from 6 s (4 bands, 102 irreducible k-points) to 16 s (5 bands, 1,475 irreducible k-points) on 4 vCPUs (Intel Xeon), summing to 35 s.", "Together these used 30 vCPU-minutes."]}}